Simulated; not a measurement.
{"formula": "Sc11Rh4Al9", "space_group": "Cmmm", "property": "optical response and colour of a metal", "method": {"name": "r²SCAN", "program": "dft", "known_error": "In our tests on 21 metals, its reflectance near 633 nm missed the measured one by 4 percentage points in the median, but by 19 to 28 in copper, TiN and AuAl₂, and in an earlier test by 38 in VN."}, "notes": ["The spectrum is that of independent particles, without local fields or spin–orbit coupling. The free electrons' damping isn't calculated, but taken as 0.1 eV. The transitions between bands are smeared by 0.1 eV, and their lifetimes, which would smooth peaks and dips, are left out.", "A reflectance is a flat surface's at normal incidence, and the colour is that of its mirror reflection in daylight. They and ε are means over polarisations. The film is free-standing and has that mean ε, and the sunlight is AM1.5G. The sphere is far smaller than the wavelength, and a value for a range is a mean over photon energy.", "The lowest plasmon is taken as the first energy at which ε₁ rises through zero with an ε₂ under 2, or under 5 if that zero is sharp. The strongest peak of energy loss can lie far higher. Over 8 eV ε₁ often grazes zero, so the plasmon can be many eV wide, and another zero could have counted. Its energy hasn't been tested against measurement."], "structure": {"cell": {"a": 13.508, "b": 20.27, "c": 3.275}, "sites": [["Sc", "2a", 0, 0, 0], ["Sc", "4g", 0.307, 0, 0], ["Sc", "4i", 0, 0.1605, 0], ["Sc", "4i", 0, 0.3728, 0], ["Sc", "8p", 0.2378, 0.173, 0], ["Rh", "8q", 0.1566, 0.3973, 0.5], ["Al", "2c", 0.5, 0, 0.5], ["Al", "8q", 0.1023, 0.2657, 0.5], ["Al", "8q", 0.1466, 0.0698, 0.5]], "relaxed_in": "r²SCAN", "starting_structure": "a calculated one from the Alexandria database"}, "values": {"unscreened_plasma_energy_of_free_electrons_eV": 2.63, "least_unscreened_plasma_energy_over_polarisations_eV": 1.4, "polarisation_of_plasmon_and_onset": "along c", "lowest_plasmon_eV": 13.72, "interband_onset_eV": null, "reflectance_percent": {"450 nm": 53, "550 nm": 52, "633 nm": 55, "650 nm": 55}, "permittivity_at_633_nm": {"ε1": -1.5, "ε2": 20}, "interband_ε2": {"0.5 eV": 80, "0.75 eV": 46, "1 eV": 34, "1.25 eV": 27, "1.5 eV": 25, "2 eV": 19, "3 eV": 13, "5 eV": 9.2}, "plasmonic_quality_−ε1/ε2_at_633_nm": 0.08, "colour_CIELAB": {"L*": 78, "a*": 1, "b*": 0, "C*": 1}, "sunlight_absorbed_by_an_opaque_piece_percent": 42, "daylight_through_a_10_nm_film_percent": 24, "width_of_hyperbolic_range_eV": 0.0, "absorption_of_a_small_sphere_in_water_um2_per_um3": {"400 to 700 nm": 16, "700 to 1350 nm": 5.4}, "mean_interband_ε2_from_800_to_2500_nm": 38}, "ground_state": {"method": "r²SCAN", "program": "dft", "energy_above_hull_meV_per_atom": 23, "magnetic_order": "none"}, "notes_on_the_results": {"notes": ["The free electrons' plasma energy is 2.63 eV (2.1 along a, 1.4 along b and 3.8 along c). The plasmon is given for light polarised along c, where the crystal conducts best. That polarisation's ε₁ first rises through zero at 1.51 eV, but with an ε₂ of 19 that is too damped to count as a plasmon. The lowest zero that is sharp, or has little loss, is the plasmon at 13.72 eV.", "For light polarised along c, the ε₂ of the transitions between bands is already over 1 at 0.3 eV, the lowest energy that is looked at, so no onset is given. A clear window, in which it stays under 1 just above the plasmon, is looked for only where the plasmon lies under 5 eV.", "The absorption of a small sphere of it in water has no strong, clear peak between 0.5 and 5 eV, but rises to 53 μm² per μm³ by 5 eV. The sphere's plasmon needs ε₁ near −3.5 and a small ε₂.", "From 0.3 eV, the lowest energy that is looked at, to 1.70 eV, ε₁ is negative for one polarisation and positive for another, and that is the widest of several such stretches. But to count as hyperbolic it has to be larger in size than ε₂ in both, and no such range is 0.05 eV wide. Within that stretch it comes nearest at 0.44 eV, where ε is −19 + 88i along a, 26 + 87i along b and −88 + 121i along c."]}, "run_times": {"this_property": ["r²SCAN single point with independent-particle optics (24 atoms, 168 k-points, 84-point k-mesh for the optics, 316 bands, k·p interpolation between the k-points): 2.0 min on 16 vCPUs (AMD EPYC)."]}}